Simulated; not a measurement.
{"formula": "Tl2Co(SeO4)2·6H2O", "space_group": "P2_1/c", "property": "effective masses", "method": {"name": "r²SCAN+U without spin–orbit coupling or phonons, as the bare bands' conductivity masses, averaged over each edge's carriers at 300 K", "program": "The DFT code and BoltzTraP2 26.3.1"}, "notes": ["A carrier's mass is the harmonic mean over directions.", "The distance to the next band is the least at one k-point, among the states within 0.1 eV of the edge.", "A density-of-states mass is that of one band with both spins which would hold as many carriers.", "Spin–orbit coupling on its heavy atoms can change the masses markedly.", "The moments are held in their order, which a real crystal may have lost at 300 K. Another order, even of nearly the same energy, can halve or double a heavy mass.", "Values are capped at 50 mₑ. A heavier mass is only rough, and the interpolation's noise can make it far too light.", "These masses can depend strongly on the U, and with the same U two codes differed by a quarter in one of our tests. Real carriers in such a crystal may hop as small polarons, which are left out.", "Coordinates of k are in the reciprocal axes of the conventional cell.", "The remaining notes are on the crystal's structure and ground state.", "In our tests on oxides, the gap in r²SCAN with a U missed measured ones by 0.5 eV on average, and was about as often too wide as too narrow.", "With spin–orbit coupling a gap in r²SCAN+U is usually too narrow, so it needn't be nearer the real one than the gap without.", "r²SCAN+U can choose the wrong magnetic order, or give one to a crystal that really has none."], "caution": "Some of these results are doubtful; see the notes after them.", "structure": {"cell": {"a": 6.321, "b": 12.502, "c": 9.335, "beta": 104.84}, "sites": [["Tl", "4e", 0.3435, 0.1588, 0.6381], ["Co", "2a", 0, 0, 0], ["H", "4e", -0.0026, 0.1872, 0.8569], ["H", "4e", 0.0708, 0.5969, 0.7639], ["H", "4e", 0.0962, 0.1217, 0.249], ["H", "4e", 0.3169, 0.0831, 0.2158], ["H", "4e", 0.3308, 0.6407, 0.5249], ["H", "4e", 0.3342, 0.5589, 0.398], ["Se", "4e", 0.2689, 0.6328, 0.0888], ["O", "4e", 0.0347, 0.6764, 0.1158], ["O", "4e", 0.026, 0.1125, 0.8348], ["O", "4e", 0.1667, 0.1064, 0.1693], ["O", "4e", 0.2279, 0.5635, 0.9349], ["O", "4e", 0.2933, 0.5669, 0.4921], ["O", "4e", 0.3946, 0.5549, 0.2278], ["O", "4e", 0.4303, 0.7358, 0.083]], "relaxed_in": "r²SCAN+U (U = 2.3 eV on Co)", "starting_structure": "a calculated one from the Materials Project"}, "values": {"electron_mass_mₑ": 2.7, "electron_masses_by_direction_mₑ": {"at 4° from [101]": 1.9, "at 19° from [10−1]": 3.0, "along b": 4.2}, "electron_density_of_states_mass_mₑ": 1.3, "effective_density_of_conduction_states_at_300_K_per_cm3": 3.8e+19, "conduction_bottom_at": "zone-boundary point k = (0.5, 0, 0)", "distance_to_the_next_conduction_band_of_its_spin_eV": 0.01, "distance_to_the_conduction_bottom_of_the_other_spin_eV": 0.06, "hole_mass_mₑ": "over 50", "hole_masses_by_direction_mₑ": {"at 5° from the normal to the ab plane": 44, "at 5° from a": "over 50", "along b": "over 50"}, "hole_density_of_states_mass_mₑ": 12, "effective_density_of_valence_states_at_300_K_per_cm3": 1e+21, "valence_top_at": "zone-boundary point k = (0.5, 0, 0)", "distance_to_the_next_valence_band_of_its_spin_eV": 0.0, "distance_to_the_valence_top_of_the_other_spin_eV": 0.37}, "ground_state": {"method": "r²SCAN+U", "program": "dft", "energy_above_hull_meV_per_atom": 0, "magnetic_order": "ferromagnetic", "kind_of_order_is_decided_in_this_method": false}, "notes_on_the_results": {"notes": ["Holes, whose edge lies at the zone-boundary point k = (0.5, 0, 0): 44.0 mₑ at 5° from the normal to the ab plane, 220 at 5° from a and 280 along b, with a harmonic mean of 97. Their density-of-states mass, that of one band with both spins which would hold as many carriers as all their valleys do, is 11.9 mₑ. At the edge's own wavevector, the next band of its spin lies 0.02 eV lower. Among the states within 0.1 eV of the edge, that vertical distance falls to zero. The other spin's edge lies about 0.37 eV lower.", "The remaining notes are on the crystal's structure and ground state.", "The magnetic order is undecided, since the lowest states are too close to rank with confidence.", "The ground state's band edges weren't searched for again with spin–orbit coupling, so its gap with that may be too wide."], "on_the_method": {"known_error": "We have no test on magnets or on bands as narrow as its holes', whose masses depend strongly on the functional and the U, and whose real carriers often hop as small polarons."}}, "run_times": {"this_property": ["r²SCAN+U single point with band energies, 8 runs (62 atoms, 63 k-points, spin-polarised): from 30 s (bands at 12 k-points) to 4.0 min (bands at 160 k-points) on 16 vCPUs (AMD EPYC), summing to 22 min.", "BoltzTraP2, band interpolation and Boltzmann transport (62 atoms, 18 bands, 296 irreducible k-points): 13 s on 4 vCPUs (AMD EPYC).", "Together these used 5.8 vCPU-hours."]}}